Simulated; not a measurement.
{"formula": "Mg14NiCoO16", "space_group": "Pmmm", "property": "magnetic ground state among collinear orders", "method": {"name": "r²SCAN+U (U = 2.4 eV on Ni and 2.3 eV on Co)", "program": "dft", "known_error": "On oxides and halides with a U in our tests, it told rightly whether a magnet has a net moment or is an antiferromagnet in 158 of 184, missed measured ordered moments by 0.3 μB on average, and gave an order to 10 of 11 that really have none. Its competing phases and elements may have used one too. Put on one zero, their energies agreed within 0.13 meV per atom in nine of ten, but about one magnetic run in fifty ended in another state."}, "notes": ["The moments are spins alone, and a site's is that within a sphere whose radius is about 0.4 of its atom's shortest bond.", "A label such as O7 counts that element's sites, in the structure's order.", "In our tests on oxides, the gap in r²SCAN with a U missed measured ones by 0.5 eV on average, and was about as often too wide as too narrow."], "caution": "Some of these results are doubtful; see the notes after them.", "values": {"magnetic_order": "antiferromagnetic", "kind_of_order_is_decided_in_this_method": true, "net_moment_μB_per_formula_unit": 0.0, "site_moments_μB": {"Ni": [1.66, -1.66], "Co": [2.57, -2.57], "O7": [0.04, -0.04], "O8": [0.04, -0.04]}, "list_of_orders": [{"order": "the ground state's order (spins opposed in all of the Ni–Ni pairs at 4.21 Å, all of the Co–Ni pairs at 4.21 Å, all of the Co–Co pairs at 4.21 Å and none of the Ni–Ni pairs at 8.41 Å)", "energy_meV_per_magnetic_atom": -80}, {"order": "spins opposed in all of the Ni–Ni pairs at 4.21 Å, all of the Co–Ni pairs at 4.21 Å, all of the Co–Co pairs at 4.21 Å and all of the Ni–Ni pairs at 8.41 Å", "energy_meV_per_magnetic_atom": -80}, {"order": "spins opposed in all of the Ni–Ni pairs at 4.21 Å, half of the Co–Ni pairs at 4.21 Å, all of the Co–Co pairs at 4.21 Å and none of the Ni–Ni pairs at 8.41 Å", "energy_meV_per_magnetic_atom": -61}, {"order": "Co opposed to Ni (spins opposed in none of the Ni–Ni pairs at 4.21 Å, all of the Co–Ni pairs at 4.21 Å, none of the Co–Co pairs at 4.21 Å and none of the Ni–Ni pairs at 8.41 Å)", "energy_meV_per_magnetic_atom": -42}, {"order": "parallel spins", "energy_meV_per_magnetic_atom": 0}]}, "structure": {"cell": {"a": 4.206, "b": 8.414, "c": 8.41}, "sites": [["Mg", "1a", 0, 0, 0], ["Mg", "1e", 0, 0.5, 0], ["Mg", "2o", 0.5, 0.2499, 0], ["Mg", "2p", 0.5, 0.249, 0.5], ["Mg", "2s", 0.5, 0, 0.2513], ["Mg", "2t", 0.5, 0.5, 0.2504], ["Mg", "4u", 0, 0.2495, 0.2509], ["Ni", "1c", 0, 0, 0.5], ["Co", "1g", 0, 0.5, 0.5], ["O", "1b", 0.5, 0, 0], ["O", "1d", 0.5, 0, 0.5], ["O", "1f", 0.5, 0.5, 0], ["O", "1h", 0.5, 0.5, 0.5], ["O", "2m", 0, 0.2496, 0], ["O", "2n", 0, 0.2481, 0.5], ["O", "2q", 0, 0, 0.249], ["O", "2r", 0, 0.5, 0.2474], ["O", "4v", 0.5, 0.25, 0.2508]], "relaxed_in": "r²SCAN+U (U = 2.4 eV on Ni and 2.3 eV on Co)", "starting_structure": "a calculated one from the Materials Project"}, "ground_state": {"method": "r²SCAN+U", "program": "dft", "energy_above_hull_meV_per_atom": 0}, "notes_on_the_results": {"notes": ["By their coarse meshes of k-points, the list's energies can be several meV off.", "Spins are opposed in all of the Co–Co pairs at 4.21 Å and in all of the Ni–Ni pairs at 4.21 Å. The spins form alternating (120) layers, 3.0 Å apart. The pairs that O bridges at over 140° are Co–O–Co at 4.21 Å (180°), all opposed; Ni–O–Ni at 4.21 Å (180°), all opposed; and Co–O–Ni at 4.21 Å (180°), all opposed.", "This is the lowest state found from 15 collinear starts. The list's distances and energies, per Ni or Co atom, are from rougher runs with fewer k-points, on the structure relaxed from parallel spins. With the two compared states relaxed and with the full k-points, this state lies 80 meV per Ni or Co atom below parallel spins. The list leaves out further states, from −61 up.", "The electrons with a U may settle in several states, and this is the lowest that a search found in this cell. The orbitals with a U have less symmetry than the starting structure, and the atoms were free to follow. A run that starts from free atoms' orbitals, with high parallel spins, ends instead in another insulating state. That lies 4 meV per atom above the lowest state that a search of the orbitals finds, with both on a starting guess that a learned potential had relaxed and DFT hadn't."]}}